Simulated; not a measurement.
{"formula": "Rb3(SeO4)2", "space_group": "C2", "property": "magnetic ground state among collinear orders", "method": {"name": "r²SCAN", "program": "dft", "known_error": "On insulators without a U in our tests, it told rightly whether a magnet has a net moment or is an antiferromagnet in 124 of 135, missed measured ordered moments by 0.4 μB on average, and gave an order to 9 of 22 that really have none. Its competing phases and elements may have used any of our builds. Put on one zero, their energies agreed within 0.13 meV per atom in nine of ten, but about one magnetic run in fifty ended in another state."}, "notes": ["The moments are spins alone, and a site's is that within a sphere whose radius is about 0.4 of its atom's shortest bond.", "A label such as O2 counts that element's sites, in the structure's order.", "Where the moments lie on non-metals, the gap in r²SCAN can be far narrower than a hybrid functional's."], "caution": "Some of these results are doubtful; see the notes after them.", "values": {"magnetic_order": "ferromagnetic", "kind_of_order_is_decided_in_this_method": false, "net_moment_μB_per_formula_unit": 1.0, "magnetisation_T": 0.049, "site_moments_μB": {"O2": 0.36, "O3": 0.07}, "list_of_orders": [{"order": "spins opposed in none of the O2–O2 pairs at 5.57 Å and half at 5.78 Å", "energy_meV_per_magnetic_atom": -0.1}, {"order": "parallel spins", "energy_meV_per_magnetic_atom": 0}, {"order": "spins opposed in all of the O2–O2 pairs at 5.57 Å and all at 5.78 Å", "energy_meV_per_magnetic_atom": 0.0}, {"order": "spins opposed in all of the O2–O2 pairs at 5.57 Å and half at 5.78 Å", "energy_meV_per_magnetic_atom": 0.0}]}, "structure": {"cell": {"a": 10.67, "b": 6.144, "c": 7.902, "beta": 114.57}, "sites": [["Rb", "2a", 0, 0, 0], ["Rb", "4c", 0.2151, 0.9797, 0.6216], ["Se", "4c", 0.1014, 0.4861, 0.7654], ["O", "4c", 0.0062, 0.7055, 0.7135], ["O", "4c", -0.0021, 0.2708, 0.3514], ["O", "4c", 0.1536, 0.4134, 0.9832], ["O", "4c", 0.2295, 0.5046, 0.7035]], "relaxed_in": "r²SCAN", "starting_structure": "a calculated one from the Materials Project"}, "ground_state": {"method": "r²SCAN", "program": "dft", "energy_above_hull_meV_per_atom": 69}, "notes_on_the_results": {"notes": ["By their coarse meshes of k-points, the list's energies can be several meV off.", "The lowest orders that were compared lie within 1 meV per magnetic atom of each other, so in this method the crystal would order only below about 10 K, if at all, unless other pairs of spins couple more strongly.", "The crystal's relaxation moved far from the starting structure.", "Another structure of this formula, one from the Materials Project in space group C2/m, lies 7 meV per atom below the crystal.", "The magnetic order is undecided, since the lowest states are too close to rank with confidence. One of them has opposed spins and no net moment, and the values are for another.", "This is the lowest state found from 17 collinear starts. The list's distances and energies, per magnetic atom, are from rougher runs with fewer k-points, on the structure relaxed from parallel spins. With the full k-points, and relaxed only where that promised a gain, the best other state lies within 0.1 meV per magnetic atom of it. The list leaves out further states, from +0.1 up. The atoms that count as magnetic here are 1/4 of the O."]}}